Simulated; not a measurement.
{"formula": "La3AuAl3Ge2", "space_group": "P-62m", "property": "electric field gradients and quadrupole couplings", "method": {"name": "r²SCAN", "program": "dft", "known_error": "These runs use's own PAW data, which differ from the ground state's."}, "notes": ["The gradients are for atoms at rest. Vzz is the tensor's principal value of largest size. A coupling is the size of eQVzz/h, for the isotope's tabulated quadrupole moment Q (Stone, IAEA, INDC(NDS)-0833, 2021).", "Spin–orbit coupling is left out, which can move the gradients at and beside Au. In our tests it moved some heavy elements' by next to nothing, and Bi's in Bi₂Se₃ by over half."], "caution": "Some of these results are doubtful; see the notes after them.", "values": {"sites": {"La": {"Vzz_1e21_V_per_m2": 5.27, "asymmetry": 0.02, "isotope": "139La", "quadrupole_coupling_size_MHz": 26.2, "highest_NQR_line_MHz": 5.62}, "Au": {"Vzz_1e21_V_per_m2": -4.99, "asymmetry": 0.0, "Vzz_axis": "along c", "isotope": "197Au", "quadrupole_coupling_size_MHz": 66.0, "highest_NQR_line_MHz": 33.0}, "Al": {"Vzz_1e21_V_per_m2": 1.04, "asymmetry": 0.59, "isotope": "27Al", "quadrupole_coupling_size_MHz": 3.69, "highest_NQR_line_MHz": 1.05}, "Ge": {"Vzz_1e21_V_per_m2": -15.5, "asymmetry": 0.0, "isotope": "73Ge", "quadrupole_coupling_size_MHz": 73.2, "highest_NQR_line_MHz": 12.2}}}, "structure": {"cell": {"a": 7.389, "c": 4.429}, "sites": [["La", "3f", 0.4146, 0, 0], ["Au", "1a", 0, 0, 0], ["Al", "3g", 0.7762, 0, 0.5], ["Ge", "2d", "1/3", "2/3", 0.5]], "relaxed_in": "r²SCAN", "starting_structure": "a calculated one from the Alexandria database"}, "ground_state": {"method": "r²SCAN", "program": "dft", "energy_above_hull_meV_per_atom": 83, "magnetic_order": "none"}, "notes_on_the_results": {"notes": ["By Löwdin's projections in the DFT code, Au's d orbitals hold 9.50 electrons, and dxy + dx²−y² − (dxz + dyz)/2 − dz² is +0.04, with z along the axis of Vzz. These counts move charge from anions to cations, so they compare only between sites with like neighbours, and to about 0.03 electron. A positive imbalance makes Vzz more positive, but uneven p orbitals, which aren't counted, often outweigh it.", "The gradient at Au is less sure than the known error says. Those of linear gold(I) were 11 to 38% too small, and those of square-planar gold(III) up to 1.9 mm/s off, most of all where the measured one is near zero.", "At La, Al and Ge, a coarser mesh of k-points may change the gradient by up to a quarter, or by 0.04 × 10²¹ V/m² where it is small."]}, "run_times": {"this_property": ["r²SCAN single point with electric field gradients (9 atoms, 2,299 k-points): 1.8 min on 4 vCPUs (Intel Xeon).", "r²SCAN single point with electric field gradients on a coarser k-mesh as a check (9 atoms, 1,134 k-points): 49 s on 4 vCPUs (Intel Xeon).", "r²SCAN single point (9 atoms, 539 k-points): 29 s on 4 vCPUs (AMD EPYC).", "Together these used 12 vCPU-minutes."]}}